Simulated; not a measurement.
{"formula": "Na3(HSO4)(SO4)", "space_group": "P2_1/c", "property": "surface energy and band edges", "of": {"face": "(0 1 0)", "terminations": ["half a plane of Na, with O at 0.89 Å beneath it as cut", "half a plane of Na, with O at 0.89 Å beneath it as cut"]}, "method": {"name": "r²SCAN on a slab, with HSE06 for the band edges that are marked so", "program": "dft", "known_error": "In our tests on ten faces, ionisation energies were on average 0.4 eV off in HSE06 and 0.8 in r²SCAN, and up to 1.1 and 1.7 too low (MgO), and seven faces' affinities 0.3 and 0.4 eV off on average, and up to 0.9 and 1.2; the surface energy is untested."}, "notes": ["The band edges are the crystal's own, and leave out the face's states in the gap, which either side may hold.", "The cut leaves half of one plane on each side, and a face that ends in a whole plane can have very different values.", "The cut breaks 18.8 Na–O (2.21 to 2.56 Å) bonds per nm², for the two new faces together.", "The slab's two sides end in the same planes, but their atoms may lie differently, so its energy and stress are their means, and any pair of numbers has one for each.", "The slab is bare and stoichiometric. A learned potential (PET-OMat) chose its cut and starting positions, from which r²SCAN relaxed it, with its middle held. A reconstruction may have been missed.", "The remaining notes are on the crystal's structure and ground state.", "The gap in r²SCAN is typically 20 to 30% too narrow, by our tests."], "caution": "Some of these results are doubtful; see the notes after them.", "structure": {"cell": {"a": 8.673, "b": 9.616, "c": 9.081, "beta": 108.7}, "sites": [["Na", "2a", 0, 0, 0], ["Na", "2d", 0.5, 0, 0.5], ["Na", "4e", 0.1129, 0.1556, 0.3715], ["Na", "4e", 0.2354, 0.0029, 0.7734], ["H", "4e", 0.3993, 0.7326, 0.3817], ["S", "4e", 0.1351, 0.679, 0.9043], ["S", "4e", 0.3593, 0.1922, 0.1424], ["O", "4e", 0.0361, 0.5923, 0.7734], ["O", "4e", 0.09, 0.673, 0.3733], ["O", "4e", 0.1125, 0.6326, 0.05], ["O", "4e", 0.2441, 0.1254, 0.006], ["O", "4e", 0.3108, 0.6626, 0.9187], ["O", "4e", 0.3402, 0.1426, 0.2869], ["O", "4e", 0.3474, 0.1555, 0.6268], ["O", "4e", 0.4668, 0.6496, 0.3534]], "relaxed_in": "r²SCAN", "starting_structure": "a measured one from the Crystallography Open Database", "slab": {"atoms": 168, "thickness_A": 28.8, "surface_cell": {"a": 8.67, "b": 9.08, "gamma": 108.7}}}, "values": {"mean_surface_energy_J_per_m2": 0.39, "ionisation_energy_eV": [6.29, 6.07], "electron_affinity_eV": [0.27, 0.06], "ionisation_energy_hse06_eV": [7.18, 6.96], "electron_affinity_hse06_eV": [0.0, -0.21], "filled_surface_states_above_valence_top_eV": 0.14, "mean_tensile_surface_stress_averaged_over_directions_N_per_m": -0.2, "outer_atoms_move_out_from_slab_middle_A": [{"Na": -0.81}, {"Na": {"least": -0.76, "greatest": -0.63}}]}, "ground_state": {"method": "r²SCAN", "program": "dft", "energy_above_hull_meV_per_atom": 0, "magnetic_order": "none"}, "notes_on_the_results": {"notes": ["Relaxing forms new H–O bonds of 1.02 Å.", "It moves Na atoms by up to 2.0 Å, so the values are of a face that has rearranged, and may no longer end as it was cut.", "The gap is wider than any in our tests, so the band edges may be off by more than in those.", "Another cut of this face gives 0.47 J/m², as the mean of its two sides."]}, "run_times": {"this_property": ["The learned potential PET-OMat, first guess at the structure, which DFT may not use (56 atoms): 16 s on 4 vCPUs (AMD EPYC).", "The learned potential PET-OMat, screening and relaxations of candidate slabs, 4 runs: from 6.8 min (at most 128 atoms, 1 face) to 14 min (at most 128 atoms, 8 faces) on 16 vCPUs, summing to 43 min.", "r²SCAN relaxation in a fixed cell, 9 runs (4 k-points, cell with vacuum): from 96 s (112 atoms, 8 steps) to 4.8 min (168 atoms, 12 steps) on 16 vCPUs (Intel Xeon), summing to 26 min.", "r²SCAN single point, 19 runs: from 13 s (56 atoms, 24 k-points) to 3.4 min (168 atoms, 9 k-points, cell with vacuum) on 16 vCPUs (Intel Xeon), summing to 30 min.", "r²SCAN single point with band energies, 5 runs: from 11 s (56 atoms, 12 k-points, bands at 1 k-point) to 11 min (168 atoms, 9 k-points, bands at 17 k-points, cell with vacuum) on 16 vCPUs, summing to 27 min.", "r²SCAN single point with band energies (56 atoms, 8 k-points, bands at 1 k-point): 33 s on 4 vCPUs (Intel Xeon).", "HSE06 single point (56 atoms, 8 k-points): 44 s on 32 vCPUs (Intel Xeon).", "HSE06 single point, 3 runs (112 atoms, 4 k-points, cell with vacuum): 3.1 to 4.3 min each on 16 vCPUs (Intel Xeon), summing to 11 min.", "Together these used 37 vCPU-hours.", "These runs were for 5 cuts of its faces together."]}}